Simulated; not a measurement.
{"formula": "Ca3CuIn3Ge2", "space_group": "P-62m", "property": "optical response and colour of a metal", "method": {"name": "r²SCAN", "program": "dft", "known_error": "In our tests on 21 metals, its reflectance near 633 nm missed the measured one by 4 percentage points in the median, but by 19 to 28 in copper, TiN and AuAl₂, and in an earlier test by 38 in VN."}, "notes": ["The spectrum is that of independent particles, without local fields or spin–orbit coupling. The free electrons' damping isn't calculated, but taken as 0.1 eV. The transitions between bands are smeared by 0.1 eV, and their lifetimes, which would smooth peaks and dips, are left out.", "A reflectance is a flat surface's at normal incidence, and the colour is that of its mirror reflection in daylight. They and ε are means over polarisations. The film is free-standing and has that mean ε, and the sunlight is AM1.5G. The sphere is far smaller than the wavelength, and a value for a range is a mean over photon energy. The dip is the lowest clear local minimum from 390 to 750 nm, and its place is only rough.", "The lowest plasmon is taken as the first energy at which ε₁ rises through zero with an ε₂ under 2, or under 5 if that zero is sharp. The strongest peak of energy loss can lie far higher. Over 8 eV ε₁ often grazes zero, so the plasmon can be many eV wide, and another zero could have counted. Its energy hasn't been tested against measurement."], "structure": {"cell": {"a": 7.347, "c": 4.406}, "sites": [["Ca", "3f", 0.416, 0, 0], ["Cu", "1a", 0, 0, 0], ["In", "3g", 0.7578, 0, 0.5], ["Ge", "2d", "1/3", "2/3", 0.5]], "relaxed_in": "r²SCAN", "starting_structure": "a calculated one from the Alexandria database"}, "values": {"unscreened_plasma_energy_of_free_electrons_eV": 3.21, "least_unscreened_plasma_energy_over_polarisations_eV": 3.01, "polarisation_of_plasmon_and_onset": "along c", "lowest_plasmon_eV": 12.58, "interband_onset_eV": null, "reflectance_percent": {"450 nm": 54, "550 nm": 62, "633 nm": 59, "650 nm": 56}, "permittivity_at_633_nm": {"ε1": 6.3, "ε2": 34}, "dip_in_reflectance": {"wavelength_nm": 700, "reflectance_percent": 52}, "interband_ε2": {"0.5 eV": 9.5, "0.75 eV": 9.9, "1 eV": 30, "1.25 eV": 42, "1.5 eV": 32, "2 eV": 35, "3 eV": 14, "5 eV": 5.0}, "colour_CIELAB": {"L*": 82, "a*": -1, "b*": 6, "C*": 6}, "sunlight_absorbed_by_an_opaque_piece_percent": 43, "daylight_through_a_10_nm_film_percent": 17, "width_of_hyperbolic_range_eV": 0.0, "absorption_of_a_small_sphere_in_water_um2_per_um3": {"400 to 700 nm": 14, "700 to 1350 nm": 3.9}, "mean_interband_ε2_from_800_to_2500_nm": 27}, "ground_state": {"method": "r²SCAN", "program": "dft", "energy_above_hull_meV_per_atom": 20, "magnetic_order": "none"}, "notes_on_the_results": {"notes": ["The free electrons' plasma energy is 3.21 eV (3.0 across c and 3.6 along c). The plasmon is given for light polarised along c, where the crystal conducts best. That polarisation's ε₁ first rises through zero at 0.70 eV, but with an ε₂ of 8.5 that is too damped to count as a plasmon. The lowest zero that is sharp, or has little loss, is the plasmon at 12.58 eV.", "Up to 8 eV, the mean ε₂ of the transitions between bands has local peaks of 42 at 1.2 eV and 35 at 2.0 eV. For light polarised along c, the ε₂ of the transitions between bands is already over 1 at 0.3 eV, the lowest energy that is looked at, so no onset is given. A clear window, in which it stays under 1 just above the plasmon, is looked for only where the plasmon lies under 5 eV.", "At 633 nm, depending on the polarisation, it reflects 61% across c and 56% along c, a contrast of 5 points.", "Between 0.5 and 5 eV, a small sphere of it in water absorbs with its most prominent peak at 1.68 eV, where its cross-section for each volume is 7.4 μm² per μm³ and ε is 2.0 + 15i for the polarisation that absorbs most. By 5 eV that cross-section has risen further, to 120. The sphere's plasmon needs ε₁ near −3.5 and a small ε₂.", "From 2.69 eV to 3.73 eV, ε₁ is negative for one polarisation and positive for another, and that is the widest of several such stretches. But to count as hyperbolic it has to be larger in size than ε₂ in both, and no such range is 0.05 eV wide. Within that stretch it comes nearest at 3.22 eV, where ε is −9.7 + 15i across c and 4.8 + 7.5i along c."]}, "run_times": {"this_property": ["r²SCAN single point with independent-particle optics (9 atoms, 360 k-points, 133 bands, k·p interpolation between the k-points): 2.0 min on 4 vCPUs (AMD EPYC)."]}}